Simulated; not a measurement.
{"formula": "C17H13FO2", "space_group": "P-1", "property": "Bader charges", "method": {"name": "r²SCAN+rVV10, with Bader's analysis of the density", "program": "our DFT code", "known_error": "In our tests on over 100 crystals, our DFT code's and VASP's mean charges of an element differed by 0.01 e in the median, and by about 0.3 e at most, in perchlorates, where our DFT code's match a calculation with all the electrons."}, "notes": ["Sites are numbered by element in the order of the structure's list, and are given only where an element's atoms differ by 0.05 e or more.", "A Bader charge is not an oxidation state: in a salt it's usually smaller, and in an alloy it also counts how the atoms share the space.", "Our own script averages the atoms' charges, and gives any maximum of the density on a bond between two like atoms of a non-metal or metalloid to those atoms.", "The remaining notes are on the crystal's structure and ground state.", "In a crystal of molecules, the gap in r²SCAN+rVV10 was typically 35 to 45% narrower than by G₀W₀ in our tests."], "structure": {"cell": {"a": 6.564, "b": 7.825, "c": 12.097, "alpha": 84.03, "beta": 80.85, "gamma": 81.72}, "sites": [["C", "2i", 0.0132, 0.4885, 0.2787], ["C", "2i", 0.0428, 0.7501, 0.8361], ["C", "2i", 0.0805, 0.7153, 0.3888], ["C", "2i", 0.0865, 0.3753, 0.1913], ["C", "2i", 0.0889, 0.747, 0.9454], ["C", "2i", 0.1149, 0.8776, 0.7555], ["C", "2i", 0.1189, 0.2799, 0.5528], ["C", "2i", 0.149, 0.604, 0.3019], ["C", "2i", 0.1885, 0.5039, 0.6591], ["C", "2i", 0.2065, 0.8654, 0.9739], ["C", "2i", 0.2298, -0.0012, 0.783], ["C", "2i", 0.254, 0.3895, 0.5776], ["C", "2i", 0.2742, 0.9889, 0.8916], ["C", "2i", 0.2818, 0.3832, 0.1301], ["C", "2i", 0.3479, 0.6072, 0.2373], ["C", "2i", 0.3638, 0.1707, 0.4002], ["C", "2i", 0.412, 0.4993, 0.1526], ["H", "2i", 0.0327, 0.6501, 1.0093], ["H", "2i", 0.0762, 0.8836, 0.6712], ["H", "2i", 0.1444, 0.8999, 0.4643], ["H", "2i", 0.2421, 0.8637, 0.0584], ["H", "2i", 0.2817, 0.1014, 0.7224], ["H", "2i", 0.2956, 0.586, 0.6779], ["H", "2i", 0.3365, 0.2957, 0.0647], ["H", "2i", 0.3679, 0.3018, 0.36], ["H", "2i", 0.3668, 0.0805, 0.3375], ["H", "2i", 0.4121, 0.3818, 0.5341], ["H", "2i", 0.4477, 0.6962, 0.2552], ["H", "2i", 0.4352, 0.4986, 0.8967], ["H", "2i", 0.4969, 0.1337, 0.4457], ["O", "2i", 0.1721, 0.1598, 0.4747], ["O", "2i", 0.2157, 0.8182, 0.4115], ["F", "2i", 0.3846, 0.1081, 0.918]], "relaxed_in": "r²SCAN+rVV10", "starting_structure": "a measured one from the Crystallography Open Database"}, "values": {"mean_charges_e": {"C": 0.1, "H": 0.11, "O": -1.18, "F": -0.7}, "charges_of_unlike_sites_e": {"C1": -0.01, "C2": 0.0, "C3": 0.56, "C4": -0.02, "C5": -0.03, "C6": -0.03, "C7": 0.5, "C8": 0.0, "C9": -0.02, "C10": 0.02, "C11": 0.0, "C12": -0.03, "C13": 0.46, "C14": -0.05, "C15": -0.04, "C16": 0.43, "C17": -0.04, "H1": 0.06, "H2": 0.05, "H3": 0.61, "H4": 0.1, "H5": 0.08, "H6": 0.06, "H7": 0.07, "H8": 0.06, "H9": 0.08, "H10": 0.07, "H11": 0.07, "H12": 0.06, "H13": 0.03}, "mean_basin_volumes_Å3": {"C": 10.2, "H": 6.0, "O": 14.8, "F": 15.7}}, "ground_state": {"method": "r²SCAN+rVV10", "program": "our DFT code", "energy_above_hull_meV_per_atom": 211, "magnetic_order": "none"}, "run_times": {"this_property": ["Our DFT code, r²SCAN+rVV10 single point with Bader charges (66 atoms, 72 k-points): 34 s on 16 vCPUs (AMD EPYC)."]}}